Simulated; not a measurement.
{"fragment": "CH2NC(CH3)NCH", "formula": "C4H6N2", "face": "δ-Ni₂Si(100)", "about": "Part of a network of reactions for the thermal atomic layer deposition of Ni2Si on itself. The slab was cut from the crystal at rev-vdW-DF2's lattice (a = 5.016, b = 3.715, c = 7.040 Å), and is 6.9 Å thick, with its lowest 44% of atoms held and Ni outermost. In rev-vdW-DF2 it had the lowest surface energy, by only 1 to 3%, of 57 endings of 9 low-index faces that aren't polar, each in its smallest cell, at chemical potentials midway between those of the film's equilibria with its two neighbouring solids. In rev-vdW-DF2's tests of this slab with Cl, CO and an adatom, a finer k-mesh than the energies' moved an energy of adsorption by up to 0.007 eV (0.5%), a wider cell (where the site was the same) by 0.009 eV (0.7%), and more held layers by 0.07 eV (5.0%), where the percentages are of those energies' mean size. The film is taken to be this form of the crystal, though it may grow in another, or be amorphous.", "method": "Plane-wave PAW DFT. rev-vdW-DF2 made the structures and vibrations, from starts that learned potentials proposed, and r²SCAN+rVV10, optB88-vdW and RPBE are single points on those structures. optB88-vdW is close kin to rev-vdW-DF2, so their agreement shows little, and RPBE has no dispersion, so it binds large fragments too weakly. A star marks what is adsorbed. Each fragment is alone in its cell on a clean face, where a film that grows is crowded and rough. Energies are electronic, with no zero-point energy unless they say so. The slab is Ni48Si24, with its lowest 32 atoms held, in a cell of 1.05 nm² by 25 Å, with a dipole correction. Its k-mesh is 2×2 shifted for structures and 3×3 for energies, which are extrapolated from a Gaussian smearing of 0.2 eV. Each energy had a search for lower electronic states. rev-vdW-DF2's also tested for a magnet, and the other methods have spin only where it found one. Free molecules and solids were relaxed in rev-vdW-DF2 too, in cells and meshes of their own, and each method has one cutoff for them and the slab. Atoms count as bonded within 1.22 times the sum of their covalent radii plus 0.1 Å, and hollows of different stacking aren't told apart. Wavenumbers are with the slab held still, so by the reduced mass the stretch of a bond to one of its atoms is too low, by up to about half where that atom is much the lighter.", "search": "The learned potential PET-MAD relaxed 112 starts, which were made by docking it at random sites. It then tried 96 changes to the lowest. Another learned potential relaxed 144 more starts. DFT relaxed 5 of the proposed structures.", "known_errors": ["Against 9 binding energies of H, O and small molecules on Ru, Rh and Ir, derived from measurements, the mean absolute error was 0.33 eV (29% of the mean size) in rev-vdW-DF2, 0.49 (43%) in r²SCAN+rVV10, 0.33 (29%) in optB88-vdW and 0.29 (25%) in RPBE. In rev-vdW-DF2, all of them were too strong. RPBE's error is mostly that of NH₃ and two alkanes, which it binds too weakly or not at all. In rev-vdW-DF2, 7 differences between them of over 0.2 eV (0.61 on average) were 25% off, and 100% had the right sign. So rev-vdW-DF2 missed our pass mark (0.2 eV and 25%, with differences under 50% off and 85% right in sign). Trends between faces are barely tested. No measured case had a halogen, a precursor or a large ligand, or was on Mo or a compound.", "A random 75 early fragments were searched again, about three times as hard and from another seed. In rev-vdW-DF2 that found a state over 0.1 eV lower (3% of a mean formation energy) in 6 of them, by at most 0.8 eV. The larger ones among them had had about 50 to 65 starts on PET-MAD, where later ones have 112."], "first_starts_that_became_something_else_on_PET-MAD": {"cyclo[C(CH3)N(CH2)CHN]*": 1, "cyclo[C(CH3)NCH2CHN]*": 1}, "formation_energy_eV": {"reaction": "4 CH4(g) + 2 NH3(g) → CH2NC(CH3)NCH* + 8 H2(g)", "rev-vdW-DF2": 5.04, "r²SCAN+rVV10": 5.58, "optB88-vdW": 5.0, "RPBE": 6.99, "range": "1.99 eV, 35% of their mean size (0.58 eV without RPBE)", "signs": "agree"}, "in_rev-vdW-DF2": {"bonded": "C to 1 Ni (×2); N to 1 Si; N to 1 Ni", "bonds_to_the_slab_Å": {"C1–Ni(s)": [1.85], "N3–Si(s)": [1.88], "N9–Ni(s)": [1.89], "C10–Ni(s)": [2.0]}, "own_bonds_Å": {"C1–N3": 1.34, "N3–C4": 1.39, "C4–C5": 1.49, "C4–N9": 1.3, "N9–C10": 1.45}, "bader_charge_e": -0.86, "bader_charges_e": {"C1": 0.34, "N3": -1.44, "C4": 1.0, "C5": 0.03, "N9": -1.13, "C10": 0.16}, "work_function_eV": {"clean": 4.95, "with_it": 3.81}, "d_band_centre_of_the_bonded_atoms_when_clean_eV": -1.43, "largest_move_of_a_slab_atom_Å": 0.2, "poses_and_their_eV_above_it_on_the_structures_mesh": [["C to 1 Ni (×2); N to 1 Si; N to 1 Ni", 0.0], ["C to 3 Ni; N to 1 Ni; N to 2 Ni; C to 1 Ni", 0.01], ["C to 1 Ni (×2); N to 1 Si; N to 1 Ni", 0.02], ["C to 1 Ni and 1 Si; N to 1 Ni (×2); C to 1 Ni", 0.09], ["C to 2 Ni; N to 1 Ni (×2); C to 1 Ni", 0.22]], "structure_Å": "C1 0.00 0.00 1.59; H2 0.17 0.19 2.66; N3 -0.89 -0.94 1.27; C4 -1.68 -1.78 2.04; C5 -1.63 -1.72 3.53; H6 -1.86 -0.70 3.88; H7 -2.35 -2.42 3.96; H8 -0.62 -1.98 3.88; N9 -2.43 -2.58 1.33; C10 -3.38 -3.57 1.77; H11 -2.89 -4.39 2.33; H12 -4.21 -3.13 2.34; Ni(s) 0.73 0.76 0.07; Si(s) -0.91 -0.97 -0.61; Ni(s) -2.50 -2.65 -0.55; Ni(s) -4.13 -4.37 0.10"}, "run_times": ["a search for a fragment's poses with the learned potential PET-MAD (84 atoms): 821 s on 16 vCPUs (AMD EPYC).", "relaxations with a learned potential, and not DFT (84 atoms): 28 s on one shared H100.", "rev-vdW-DF2 relaxation of a slab, 6 runs (72 to 84 atoms): 23 to 129 s each on 16 vCPUs (AMD EPYC).", "rev-vdW-DF2 single point on a slab, with a search for lower electronic states, 4 runs (72 to 84 atoms): 17 to 599 s each on 16 vCPUs (AMD EPYC, Intel Xeon).", "r²SCAN+rVV10 single point on a slab, with a search for lower electronic states, 2 runs (72 to 84 atoms): 100 to 660 s each on 16 vCPUs (AMD EPYC, Intel Xeon).", "optB88-vdW single point on a slab, with a search for lower electronic states, 2 runs (72 to 84 atoms): 37 to 46 s each on 16 vCPUs (AMD EPYC).", "RPBE single point on a slab, with a search for lower electronic states, 2 runs (72 to 84 atoms): 30 to 67 s each on 16 vCPUs (AMD EPYC, Intel Xeon).", "rev-vdW-DF2 force constants of an adsorbate by finite differences in the DFT code, 2 runs (84 atoms): 508 to 1,035 s each on 16 vCPUs (AMD EPYC)."]}